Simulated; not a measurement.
{"formula": "MnInBrCl2", "space_group": "P2_1/m", "property": "refractive index and optical absorption", "method": {"name": "r²SCAN+U+rVV10 by independent particles, moved to HSE06's gap, without excitons, local fields, phonons or spin–orbit coupling", "program": "dft", "known_error": "We have no test on magnets, and in our tests on 54 other crystals with direct gaps over 1.2 eV, it missed the refractive index measured below the gap by 3% on average."}, "notes": ["In a magnet one shift for all transitions is crude, and those within an ion's own shell, which colour many such crystals, are missing. Its magnetic order, with its orbitals, has less symmetry than the given structure, and so adds to any difference between polarisations. Domains, or warmth, would average that part out.", "Spin–orbit coupling, which is left out, may change the gap and this spectrum.", "The onsets share the error of HSE06's gap. We have no test on such magnets, and in our tests on 44 magnetic insulators of 3d metals HSE06 missed the measured gap by 0.7 eV on average.", "The remaining notes are on the crystal's structure and ground state.", "In our tests on five chlorides and bromides, the gap in r²SCAN with a U was up to 1.5 eV too narrow.", "r²SCAN+U+rVV10 can choose the wrong magnetic order, or give one to a crystal that really has none."], "caution": "The crystal's structure or ground state is in some doubt; see the notes after the results.", "values": {"refractive_index_at_long_wavelengths": 2.02, "electronic_permittivity": 4.06, "refractive_index_at_589_nm": 2.1, "refractive_index_at_589_nm_by_polarisation": {"at 20° from a": 2.06, "at 38° from c": 2.08, "along b": 2.15}, "birefringence_at_long_wavelengths": 0.075, "birefringence_at_589_nm": 0.093, "abbe_number": 16, "onset_of_direct_absorption_at_1_per_μm_eV": 4.06, "onset_above_band_gap_eV": 0.32, "onset_of_direct_absorption_at_10_per_μm_eV": 4.2, "direct_absorption_at_589_nm_per_μm": 0, "efficiency_of_an_ideal_solar_cell_0.5_μm_thick_by_direct_absorption_percent": 0.1}, "structure": {"cell": {"a": 7.991, "b": 5.1, "c": 7.369, "beta": 108.1}, "sites": [["Mn", "2e", 0.048, 0.25, 0.2048], ["In", "2e", 0.4557, 0.25, 0.7714], ["Br", "2e", 0.7997, 0.25, 0.3416], ["Cl", "2e", 0.3571, 0.25, 0.3577], ["Cl", "2e", 0.9627, 0.25, 0.8532]], "relaxed_in": "r²SCAN+U+rVV10 (U = 1.7 eV on Mn)", "starting_structure": "a calculated one from the Alexandria database"}, "ground_state": {"method": "r²SCAN+U+rVV10", "program": "dft", "energy_above_hull_meV_per_atom": 71, "magnetic_order": "antiferromagnetic"}, "notes_on_the_results": {"notes": ["Every transition is moved up by 0.54 eV, which makes the least direct gap 3.76 eV, as in HSE06. The band gap in HSE06 is 3.74 eV, and without phonons nothing is absorbed between the two.", "The transition across r²SCAN+U+rVV10's least direct gap is forbidden or nearly so: its Kane energy 2|p|²/m is under 0.01 eV. The first transition at that point whose mean Kane energy is 1 eV or more lies 0.36 eV higher.", "Some polarisation reaches 1 per μm at 3.96 eV, and at 4.12 eV all of them do, a spread of 0.16 eV. The first polarisation lies nearly perpendicular to the ab plane and the last at 9° from a, 84° apart.", "Up to 11 eV, the mean ε₂, smoothed by 0.1 eV, has peaks of 4.6 at 4.7 eV, 5.0 at 5.4 eV, 4.9 at 6.7 eV and 3.1 at 9.9 eV.", "The remaining notes are on the crystal's structure and ground state.", "The crystal's relaxation moved far from the starting structure."]}, "run_times": {"this_property": ["HSE06 single point with band energies (20 atoms, 12 k-points, bands at 8 k-points, spin-polarised): 42 s on 16 vCPUs (Intel Xeon).", "r²SCAN+U+rVV10 single point with independent-particle optics (20 atoms, 75 k-points, 219 bands, k·p interpolation between the k-points, spin-polarised): 81 s on 16 vCPUs (AMD EPYC).", "r²SCAN+U+rVV10 single point with independent-particle optics (20 atoms, 75 k-points, 1 k-point for the optics, 63 empty bands, spin-polarised): 50 s on 16 vCPUs (AMD EPYC).", "Together these used 46 vCPU-minutes."]}}